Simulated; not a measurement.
{"guest": "Ir", "face": "C54-TiSi₂(111)", "about": "Ir in place of Si, from the face inwards. That bears on whether it gathers at the face of a growing film of TiSi2, or is buried in it. The face was cut from the crystal with a = 4.81, b = 8.27, c = 8.54 Å, with Si outermost.", "method": "Plane-wave PAW DFT in VASP 6.6.1, with its usual datasets at 450 eV. rev-vdW-DF2 made the structures, from the proposals of the learned potential PET-MAD. RPBE, BEEF-vdW and r²SCAN+rVV10 are single points on those, with all lengths scaled to each one's own lattice. The face is an ideal one, in a small cell with no other defect, and energies are electronic unless they say otherwise. The slab is Ti18Si36, 10.6 Å thick with its lowest 15 atoms held, in a cell of 0.68 nm² by 24.4 Å. Its k-mesh is 3×2 shifted for structures and 5×4 shifted for energies, which are extrapolated from a Gaussian smearing of 0.2 eV, and have a dipole correction. The slab's runs have no spin, and each state was tested for a magnet from one start in rev-vdW-DF2. As the clean slab relaxed, an atom moved by 1.07 Å from the ideal cut. Against rev-vdW-DF2's, lengths are +0.7% in RPBE, -0.1% in BEEF-vdW, -0.4% in r²SCAN+rVV10. The guest is counted from solid Ir, and the atom that it replaces from solid Si, which needn't be in equilibrium with this compound.", "search": "One Si atom was replaced in each of 4 of its planes. At each site, PET-MAD relaxed 32 starts up to 1.5 Å off the site, and DFT the lowest one or two that stayed within 2.4 Å of it and left the other atoms on theirs. Any structure in which whole planes of the film had slid was set aside, even if lower, since these values are for the unfaulted film. The guest may be lower between the atoms, on top of the face, or where a neighbour has filled the site, none of which is sought here, and nor is any barrier.", "known_errors": ["Our check against measurements, mostly quoted ones, had only lone atoms in pure metals, with no halogen and only two on a lattice site. It added the interstitials' zero-point energies. For the deepest H's energy against the enthalpy of solution in the bulk, in 14 cases (H), rev-vdW-DF2 was off by a mean 0.11 eV (24% of their mean size), and by 21% in the changes between them, which met our mark. The first figure is 42% in RPBE, 52% in BEEF-vdW and 23% in r²SCAN+rVV10. For the face's state against the deepest, beside the enthalpy of segregation, in 15 cases (C, S, Si and H), rev-vdW-DF2 was off by a mean 0.29 eV (23% of their mean size), and by 56% in the changes between them, which missed our mark. The first figure is 25% in RPBE, 25% in BEEF-vdW and 30% in r²SCAN+rVV10. Those on a lattice site were off by 0.70 eV (50%) and 0.75 eV (79%), against measurements that we had marked beforehand as weak.", "In random samples, the differences between a case's states and tops moved by a mean 0.01 eV (1% of their mean size) and at most 0.10 eV, in 174 cases, with two more k-points each way in rev-vdW-DF2. Lone atoms' formation energies then moved by a mean 0.01 eV (1% of their mean size) and at most 0.14 eV, in 171 cases. The Bader charges' grid wasn't tested.", "Our DFT code, a second code with its own datasets, differed on the energies between states and tops by a mean 0.02 eV (1% of their mean size) and at most 0.14 eV, in 122 cases, and in r²SCAN+rVV10 by a mean 0.02 eV (1% of their mean size) and at most 0.15 eV, in 122 cases. It didn't repeat the formation energies.", "On lattice sites, a larger slab moved those differences in rev-vdW-DF2 by a mean 0.11 eV (13% of their mean size) and at most 0.53 eV, in 18 cases, and the formation energies by a mean 0.09 eV (5% of their mean size) and at most 0.59 eV, in 20 cases.", "Between the atoms, a larger slab moved those differences in rev-vdW-DF2 by a mean 0.08 eV (4% of their mean size) and at most 0.37 eV, in 9 cases, and the formation energies by a mean 0.05 eV (4% of their mean size) and at most 0.20 eV, in 9 cases.", "With three times the starts, on the same potential, 1 of 119 states and 1 of 15 tops were new or over 0.05 eV lower."], "sites": [{"site_under_the_outermost_atoms_Å": 0.0, "the_guest_lies": "in the site", "formation_energy_eV": {"rev-vdW-DF2": 0.75, "RPBE": 0.54, "BEEF-vdW": 0.6, "r²SCAN+rVV10": 0.73, "range": "0.21 eV, 32% of their mean size", "signs": "agree"}, "energy_over_that_at_4.4_Å_eV": {"rev-vdW-DF2": 0.16, "RPBE": 0.1, "BEEF-vdW": 0.02, "r²SCAN+rVV10": 0.23, "range": "0.21 eV, 165% of their mean size", "signs": "too near zero to tell"}, "in_rev-vdW-DF2": {"move_off_the_site_Å": 0.27, "height_over_the_clean_face's_outermost_atoms_Å": -0.2, "nearest_neighbours_Å": {"Si": [2.27, 2.34], "Ti": [2.53, 2.55, 2.95, 3.01]}, "bader_charge_e": -1.64, "largest_move_of_a_film_atom_Å": 0.34, "it_and_its_neighbours_Å": "Ir 0.00 0.00 -0.20; Si 0.04 -0.02 -2.47; Si 0.21 2.32 -0.33; Ti -2.14 1.13 -0.95; Ti 1.58 -1.83 -0.99; Ti -1.57 -1.94 -1.76; Ti 2.36 1.06 -1.73"}}, {"site_under_the_outermost_atoms_Å": 0.6, "the_guest_lies": "beside or over the vacancy, rather than in it", "formation_energy_eV": {"rev-vdW-DF2": 0.53, "RPBE": 0.29, "BEEF-vdW": 0.52, "r²SCAN+rVV10": 0.31, "range": "0.24 eV, 58% of their mean size", "signs": "agree"}, "energy_over_that_at_4.4_Å_eV": {"rev-vdW-DF2": -0.06, "RPBE": -0.15, "BEEF-vdW": -0.06, "r²SCAN+rVV10": -0.19, "range": "0.13 eV, 113% of their mean size", "signs": "agree"}, "in_rev-vdW-DF2": {"move_off_the_site_Å": 1.07, "height_over_the_clean_face's_outermost_atoms_Å": -1.67, "nearest_neighbours_Å": {"Si": [2.29, 2.38, 2.4, 2.55], "Ti": [2.57, 2.6, 2.62, 2.66]}, "bader_charge_e": -2.14, "largest_move_of_a_film_atom_Å": 0.36, "it_and_its_neighbours_Å": "Ir 0.00 0.00 -1.67; Si 0.99 1.23 -3.33; Si 0.09 -2.27 -2.39; Si -1.67 -0.01 -3.40; Si 0.11 -1.95 -0.04; Ti -2.23 -1.01 -0.86; Ti -1.50 2.12 -1.76; Ti 2.39 -1.07 -1.66; Ti 1.63 1.98 -0.96"}}, {"site_under_the_outermost_atoms_Å": 3.1, "the_guest_lies": "in the site", "formation_energy_eV": {"rev-vdW-DF2": 0.3, "RPBE": 0.17, "BEEF-vdW": 0.28, "r²SCAN+rVV10": 0.18, "range": "0.13 eV, 56% of their mean size", "signs": "agree"}, "energy_over_that_at_4.4_Å_eV": {"rev-vdW-DF2": -0.28, "RPBE": -0.27, "BEEF-vdW": -0.3, "r²SCAN+rVV10": -0.32, "range": "0.05 eV, 17% of their mean size", "signs": "agree"}, "in_rev-vdW-DF2": {"move_off_the_site_Å": 0.13, "height_over_the_clean_face's_outermost_atoms_Å": -3.04, "nearest_neighbours_Å": {"Si": [2.51, 2.57, 2.57, 2.63, 2.69, 3.01], "Ti": [2.63, 2.65, 2.8, 2.83, 2.85]}, "bader_charge_e": -1.43, "largest_move_of_a_film_atom_Å": 0.21, "it_and_its_neighbours_Å": "Ir 0.00 0.00 -3.04; Si -2.31 -0.88 -3.45; Si 1.55 2.02 -3.35; Si -0.72 -0.69 -0.67; Ti -0.15 -1.99 -4.75; Si -1.44 1.84 -4.26; Ti 0.88 1.24 -0.87; Si 2.16 -0.96 -4.32; Ti 1.54 -1.88 -1.66; Ti 0.72 0.98 -5.59; Ti -2.26 1.12 -1.72; Si -0.81 -2.82 -2.37"}}, {"site_under_the_outermost_atoms_Å": 4.4, "the_guest_lies": "in the site", "formation_energy_eV": {"rev-vdW-DF2": 0.59, "RPBE": 0.44, "BEEF-vdW": 0.58, "r²SCAN+rVV10": 0.5, "range": "0.15 eV, 28% of their mean size", "signs": "agree"}, "in_rev-vdW-DF2": {"move_off_the_site_Å": 0.51, "height_over_the_clean_face's_outermost_atoms_Å": -3.97, "nearest_neighbours_Å": {"Si": [2.42, 2.46, 2.54, 2.61, 2.63], "Ti": [2.57, 2.64, 2.9, 2.92]}, "bader_charge_e": -1.54, "largest_move_of_a_film_atom_Å": 0.3, "it_and_its_neighbours_Å": "Ir 0.00 0.00 -3.97; Si 0.89 1.53 -2.32; Si 1.67 -1.57 -3.09; Si -0.07 -1.61 -5.94; Ti -2.37 -0.63 -4.74; Si -2.04 1.38 -3.11; Si -0.73 -2.47 -3.46; Ti -0.67 -0.51 -1.47; Ti 2.31 -0.66 -5.60; Ti 1.61 2.33 -4.66"}}], "doubts": ["Some of these results are doubtful; see the notes after them."], "notes_on_the_results": {"doubts": ["The state at 0.6 Å isn't the lowest that was found. A structure with one of the film's atoms moved by over 1.5 Å lies 0.33 eV lower, in rev-vdW-DF2 on the structures' mesh, and such structures weren't sought for themselves."]}, "run_times": ["rev-vdW-DF2 single points on a crystal at several volumes in VASP, 3 runs (1 to 6 atoms): 359 to 784 s each on 16 vCPUs (AMD EPYC).", "RPBE single points on a crystal at several volumes in VASP, 3 runs (1 to 6 atoms): 23 to 281 s each on 16 vCPUs (AMD EPYC).", "BEEF-vdW single points on a crystal at several volumes in VASP, 3 runs (1 to 6 atoms): 226 to 917 s each on 16 vCPUs (AMD EPYC, Intel Xeon).", "r²SCAN+rVV10 single points on a crystal at several volumes in VASP, 3 runs (1 to 6 atoms): 80 to 1,004 s each on 16 vCPUs (AMD EPYC).", "a search with the learned potential PET-MAD, 5 runs (54 atoms): 56 to 105 s each on 16 vCPUs (AMD EPYC).", "rev-vdW-DF2 relaxation of a slab in VASP, with the learned potential PET-MAD choosing the steps, 7 runs (54 atoms): 446 to 879 s each on 16 vCPUs (AMD EPYC, Intel Xeon).", "rev-vdW-DF2 single point on a slab in VASP, with Bader's charges by critic2, 5 runs (54 atoms): 581 to 949 s each on 16 vCPUs (AMD EPYC, Intel Xeon).", "RPBE, BEEF-vdW and r²SCAN+rVV10 single points on a slab in VASP, 5 runs (54 atoms): 1,650 to 4,858 s each on 16 vCPUs (AMD EPYC, Intel Xeon).", "rev-vdW-DF2 test for spin in VASP, 5 runs (54 atoms): 657 to 1,572 s each on 16 vCPUs (AMD EPYC, Intel Xeon)."]}